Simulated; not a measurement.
{"guest": "S", "face": "tetragonal MoSi₂(112)", "about": "S in place of Si, from the face inwards. That bears on whether it gathers at the face of a growing film of MoSi2, or is buried in it. The face was cut from the crystal with a = 3.22, c = 7.87 Å, with Si outermost. Its outer atoms shift off their symmetric places, in patterns that lie within 0.02 eV a cell of one another.", "method": "Plane-wave PAW DFT in VASP 6.6.1, with its usual datasets at 450 eV. rev-vdW-DF2 made the structures, from the proposals of the learned potential PET-MAD. RPBE, BEEF-vdW and r²SCAN+rVV10 are single points on those, with all lengths scaled to each one's own lattice. The face is an ideal one, in a small cell with no other defect, and energies are electronic unless they say otherwise. The slab is Mo20Si48, 10.3 Å thick with its lowest 20 atoms held, in a cell of 0.83 nm² by 24 Å. Its k-mesh is 3×2 shifted for structures and 4×4 shifted for energies, which are extrapolated from a Gaussian smearing of 0.2 eV, and have a dipole correction. The slab's runs have no spin, and each state was tested for a magnet from one start in rev-vdW-DF2. As the clean slab relaxed, an atom moved by 0.34 Å from the ideal cut. Against rev-vdW-DF2's, lengths are +0.5% in RPBE, +0.0% in BEEF-vdW, -0.5% in r²SCAN+rVV10. The guest is counted from H2S less H2, in the gas, and the atom that it replaces from solid Si, which needn't be in equilibrium with this compound.", "search": "One Si atom was replaced in each of 4 of its planes. At each site, PET-MAD relaxed 32 starts up to 1.5 Å off the site, and DFT the lowest one or two that stayed within 2.4 Å of it and left the other atoms on theirs. Any structure in which whole planes of the film had slid was set aside, even if lower, since these values are for the unfaulted film. The guest may be lower between the atoms, on top of the face, or where a neighbour has filled the site, none of which is sought here, and nor is any barrier.", "known_errors": ["Our check against measurements, mostly quoted ones, had only lone atoms in pure metals, with no halogen and only two on a lattice site. It added the interstitials' zero-point energies. For the deepest H's energy against the enthalpy of solution in the bulk, in 14 cases (H), rev-vdW-DF2 was off by a mean 0.11 eV (24% of their mean size), and by 21% in the changes between them, which met our mark. The first figure is 42% in RPBE, 52% in BEEF-vdW and 23% in r²SCAN+rVV10. For the face's state against the deepest, beside the enthalpy of segregation, in 15 cases (C, S, Si and H), rev-vdW-DF2 was off by a mean 0.29 eV (23% of their mean size), and by 56% in the changes between them, which missed our mark. The first figure is 25% in RPBE, 25% in BEEF-vdW and 30% in r²SCAN+rVV10. Those on a lattice site were off by 0.70 eV (50%) and 0.75 eV (79%), against measurements that we had marked beforehand as weak.", "In random samples, the differences between a case's states and tops moved by a mean 0.01 eV (1% of their mean size) and at most 0.10 eV, in 174 cases, with two more k-points each way in rev-vdW-DF2. Lone atoms' formation energies then moved by a mean 0.01 eV (1% of their mean size) and at most 0.14 eV, in 171 cases. The Bader charges' grid wasn't tested.", "Our DFT code, a second code with its own datasets, differed on the energies between states and tops by a mean 0.02 eV (1% of their mean size) and at most 0.14 eV, in 122 cases, and in r²SCAN+rVV10 by a mean 0.02 eV (1% of their mean size) and at most 0.15 eV, in 122 cases. It didn't repeat the formation energies.", "On lattice sites, a larger slab moved those differences in rev-vdW-DF2 by a mean 0.11 eV (13% of their mean size) and at most 0.53 eV, in 18 cases, and the formation energies by a mean 0.09 eV (5% of their mean size) and at most 0.59 eV, in 20 cases.", "Between the atoms, a larger slab moved those differences in rev-vdW-DF2 by a mean 0.08 eV (4% of their mean size) and at most 0.37 eV, in 9 cases, and the formation energies by a mean 0.05 eV (4% of their mean size) and at most 0.20 eV, in 9 cases.", "With three times the starts, on the same potential, 1 of 119 states and 1 of 15 tops were new or over 0.05 eV lower."], "sites": [{"site_under_the_outermost_atoms_Å": 0.0, "the_guest_lies": "beside or over the vacancy, rather than in it", "formation_energy_eV": {"rev-vdW-DF2": -0.75, "RPBE": -0.23, "BEEF-vdW": -0.59, "r²SCAN+rVV10": -0.69, "range": "0.52 eV, 92% of their mean size", "signs": "agree"}, "energy_over_that_at_4.4_Å_eV": {"rev-vdW-DF2": -1.46, "RPBE": -1.66, "BEEF-vdW": -1.7, "r²SCAN+rVV10": -1.76, "range": "0.30 eV, 18% of their mean size", "signs": "agree"}, "in_rev-vdW-DF2": {"move_off_the_site_Å": 0.83, "height_over_the_clean_face's_outermost_atoms_Å": 0.31, "nearest_neighbours_Å": {"Si": [2.24], "Mo": [2.67]}, "bader_charge_e": -0.87, "largest_move_of_a_film_atom_Å": 0.54, "it_and_its_neighbours_Å": "S 0.00 0.00 0.31; Si 1.72 1.17 -0.52; Mo -0.56 2.19 -1.11"}}, {"site_under_the_outermost_atoms_Å": 0.5, "the_guest_lies": "in the site", "formation_energy_eV": {"rev-vdW-DF2": -0.58, "RPBE": 0.04, "BEEF-vdW": -0.34, "r²SCAN+rVV10": -0.38, "range": "0.62 eV, 185% of their mean size", "signs": "differ"}, "energy_over_that_at_4.4_Å_eV": {"rev-vdW-DF2": -1.29, "RPBE": -1.4, "BEEF-vdW": -1.45, "r²SCAN+rVV10": -1.45, "range": "0.16 eV, 11% of their mean size", "signs": "agree"}, "in_rev-vdW-DF2": {"move_off_the_site_Å": 0.07, "height_over_the_clean_face's_outermost_atoms_Å": -0.47, "nearest_neighbours_Å": {"Mo": [2.5, 2.55, 2.56], "Si": [2.58, 2.64, 2.97, 2.98]}, "bader_charge_e": -0.79, "largest_move_of_a_film_atom_Å": 0.52, "it_and_its_neighbours_Å": "S 0.00 0.00 -0.47; Mo 0.00 -0.06 -2.98; Mo -2.24 1.02 -1.15; Mo 2.25 1.02 -1.14; Si -0.01 2.29 -1.66; Si 0.00 -2.38 -1.63; Si 2.58 -1.35 0.07; Si -2.60 -1.35 0.06"}}, {"site_under_the_outermost_atoms_Å": 2.5, "the_guest_lies": "in the site", "formation_energy_eV": {"rev-vdW-DF2": 0.62, "RPBE": 1.39, "BEEF-vdW": 1.05, "r²SCAN+rVV10": 1.05, "range": "0.77 eV, 75% of their mean size", "signs": "agree"}, "energy_over_that_at_4.4_Å_eV": {"rev-vdW-DF2": -0.09, "RPBE": -0.05, "BEEF-vdW": -0.06, "r²SCAN+rVV10": -0.03, "range": "0.06 eV, of values near zero", "signs": "too near zero to tell"}, "in_rev-vdW-DF2": {"move_off_the_site_Å": 0.07, "height_over_the_clean_face's_outermost_atoms_Å": -2.47, "nearest_neighbours_Å": {"Mo": [2.51, 2.54, 2.54, 2.54, 2.67], "Si": [2.62, 2.69, 2.69, 2.76, 2.76]}, "bader_charge_e": -0.81, "largest_move_of_a_film_atom_Å": 0.3, "it_and_its_neighbours_Å": "S 0.00 0.00 -2.47; Mo 0.00 2.16 -1.18; Mo 0.00 -0.04 -5.00; Mo 2.23 1.06 -3.06; Mo -2.23 1.06 -3.06; Si 0.00 2.28 -3.75; Mo 0.00 -2.34 -1.18; Si -0.01 -0.15 0.22; Si 0.00 -2.37 -3.74; Si -2.30 -1.20 -1.53; Si 2.30 -1.20 -1.52"}}, {"site_under_the_outermost_atoms_Å": 4.4, "the_guest_lies": "in the site", "formation_energy_eV": {"rev-vdW-DF2": 0.7, "RPBE": 1.44, "BEEF-vdW": 1.11, "r²SCAN+rVV10": 1.08, "range": "0.74 eV, 68% of their mean size", "signs": "agree"}, "in_rev-vdW-DF2": {"move_off_the_site_Å": 0.05, "height_over_the_clean_face's_outermost_atoms_Å": -4.38, "nearest_neighbours_Å": {"Mo": [2.48, 2.54, 2.56, 2.56, 2.64], "Si": [2.65, 2.72, 2.73, 2.76, 2.95]}, "bader_charge_e": -0.81, "largest_move_of_a_film_atom_Å": 0.22, "it_and_its_neighbours_Å": "S 0.00 0.00 -4.38; Mo 0.00 2.13 -3.11; Mo 0.00 -0.06 -6.92; Mo -2.24 1.05 -5.02; Mo 2.24 1.05 -5.02; Mo 0.00 -2.31 -3.09; Si 0.00 2.27 -5.73; Si -2.33 -1.23 -3.68; Si 2.33 -1.23 -3.68; Si 0.00 -2.40 -5.72; Si 0.00 -0.04 -1.42"}}], "doubts": ["Some of these results are doubtful; see the notes after them."], "notes_on_the_results": {"doubts": ["The state at 0.5 Å isn't the lowest that was found. A structure with one of the film's atoms moved by over 1.5 Å lies 0.25 eV lower, in rev-vdW-DF2 on the structures' mesh, and such structures weren't sought for themselves."]}, "run_times": ["rev-vdW-DF2 single points on a crystal at several volumes in VASP, 2 runs (2 to 3 atoms): 395 to 444 s each on 16 vCPUs (AMD EPYC).", "RPBE single points on a crystal at several volumes in VASP, 2 runs (2 to 3 atoms): 23 to 72 s each on 16 vCPUs (AMD EPYC).", "BEEF-vdW single points on a crystal at several volumes in VASP, 2 runs (2 to 3 atoms): 395 to 454 s each on 16 vCPUs (AMD EPYC).", "r²SCAN+rVV10 single points on a crystal at several volumes in VASP, 2 runs (2 to 3 atoms): 367 to 568 s each on 16 vCPUs (AMD EPYC).", "a search with the learned potential PET-MAD, 5 runs (68 atoms): 57 to 95 s each on 16 vCPUs (AMD EPYC).", "rev-vdW-DF2 relaxation of a slab in VASP, with the learned potential PET-MAD choosing the steps, 9 runs (68 atoms): 425 to 1,088 s each on 16 vCPUs (AMD EPYC, Intel Xeon).", "rev-vdW-DF2 single point on a slab in VASP, with Bader's charges by critic2, 5 runs (68 atoms): 440 to 758 s each on 16 vCPUs (AMD EPYC, Intel Xeon).", "RPBE, BEEF-vdW and r²SCAN+rVV10 single points on a slab in VASP, 5 runs (68 atoms): 2,014 to 2,379 s each on 16 vCPUs (AMD EPYC, Intel Xeon).", "rev-vdW-DF2 test for spin in VASP, 5 runs (68 atoms): 767 to 1,170 s each on 16 vCPUs (AMD EPYC, Intel Xeon).", "rev-vdW-DF2 relaxation of a molecule, and its single points in four functionals, in VASP, 2 runs (2 to 3 atoms): 132 to 206 s each on 16 vCPUs (AMD EPYC)."]}